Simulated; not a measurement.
{"formula": "C8H3ClN3OS4", "space_group": "Pna2_1", "property": "plasma frequency and Fermi velocity", "method": {"name": "r²SCAN+rVV10", "program": "The DFT code and BoltzTraP2 26.3.1", "known_error": "In our tests on 28 metals, its plasma frequencies missed the measured ones by 13% in the median and were mostly too high, most of all in the magnets Fe and FeSn, at 1.7 and 2.6 times the measured."}, "notes": ["BoltzTraP2 interpolated the bands from 665 irreducible k-points. The sums over the Fermi surface are at 300 K, without spin–orbit coupling. The plasma frequency is Drude's, unscreened. All electrons are taken to have one mean free path λ, which isn't calculated. Correlations that make electrons heavier are left out.", "These are the figures of the magnetic order that is given, and can change much with that order.", "The remaining notes are on the crystal's structure and ground state.", "Without a U, r²SCAN+rVV10 can turn an insulating salt or complex with moments into a metal."], "caution": "Some of these results are doubtful; see the notes after them.", "values": {"plasma_frequency_eV": 0.43, "rms_fermi_velocity_1e5_m_per_s": 0.86, "resistivity_times_mean_free_path_1e-16_ohm_m2": 261, "lowest_plasma_frequency_eV": 0.33, "highest_plasma_frequency_eV": 0.47, "resistivity_times_mean_free_path_along_best_axis_1e-16_ohm_m2": 191, "resistivity_times_mean_free_path_along_worst_axis_1e-16_ohm_m2": 399, "spin_polarisation_of_current_percent": 58}, "structure": {"cell": {"a": 9.129, "b": 23.271, "c": 5.256}, "sites": [["C", "4a", 0.1093, 0.1681, 0], ["C", "4a", 0.1337, 0.1102, 0.0455], ["C", "4a", 0.1809, 0.2118, 0.1482], ["C", "4a", 0.1767, 0.4005, 0.1964], ["C", "4a", 0.1969, 0.6356, 0.893], ["C", "4a", 0.2189, 0.6969, 0.854], ["C", "4a", 0.2309, 0.0941, 0.2361], ["C", "4a", 0.2346, 0.8802, 0.9042], ["H", "4a", 0.1264, 0.9002, 0.8954], ["H", "4a", 0.2238, 0.8335, 0.8894], ["H", "4a", 0.2135, 0.391, 0.5854], ["O", "4a", 0.1581, 0.7344, 0.9875], ["N", "4a", 0.106, 0.4163, 0.028], ["N", "4a", 0.1097, 0.6169, 0.0786], ["N", "4a", 0.1506, 0.2661, 0.094], ["S", "4a", 0.0075, 0.8068, 0.2719], ["S", "4a", 0.0378, 0.2783, 0.8664], ["S", "4a", 0.0924, 0.5482, 0.1053], ["S", "4a", 0.228, 0.5236, 0.8017], ["Cl", "4a", 0.0418, 0.0585, 0.8716]], "relaxed_in": "r²SCAN+rVV10", "starting_structure": "a measured one from the Crystallography Open Database"}, "ground_state": {"method": "r²SCAN+rVV10", "program": "dft", "energy_above_hull_meV_per_atom": 352, "magnetic_order": "ferromagnetic", "kind_of_order_is_decided_in_this_method": false}, "notes_on_the_results": {"notes": ["The plasma frequency is 0.47 eV along c, 0.46 along b and 0.33 along a, with a root mean square of 0.43.", "The resistivity times λ is 191 × 10⁻¹⁶ Ω m² along c, 265 along b and 399 along a, with a harmonic mean of 261.", "The mean plasma frequency is 0.38 eV for the majority spin and 0.20 eV for the minority spin, which add in squares. In these sums the two spins have 0.11 and 0.02 states per eV and atom, with root-mean-square velocities of 0.84 and 0.95 × 10⁵ m/s. With one relaxation time, the current's spin polarisation is 58%, in favour of the majority spin.", "In this method it has few carriers, whose number rests on a slight overlap of the bands, so these figures are only rough.", "The remaining notes are on the crystal's structure and ground state.", "Its volume ends 6% smaller than in the measured structure from which it began. The calculation leaves out thermal and zero-point expansion.", "The magnetic order is undecided, since a rougher run with opposed spins, which are slight within the atomic spheres, ended near or below parallel spins and wasn't followed up. DFT often gives a metal weak moments that the real one lacks, so this one's may not be real."]}, "run_times": {"this_property": ["r²SCAN+rVV10 single point with band energies, 10 runs (80 atoms, 100 k-points, spin-polarised): from 5.2 min (bands at 333 k-points) to 29 min (bands at 320 k-points) on 16 vCPUs, summing to 2.2 h.", "BoltzTraP2, band interpolation and Boltzmann transport, 5 runs (80 atoms, 13 bands): from 2 s (24 irreducible k-points) to 8 s (665 irreducible k-points) on 4 vCPUs (AMD EPYC), summing to 22 s.", "Together these used 36 vCPU-hours."]}}